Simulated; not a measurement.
{"reaction": "[Sn(H₂PO₄)(OH)₃(H₂O)₂] + H₃PO₄ ⇌ [Sn(H₂PO₄)₂(OH)₂(H₂O)₂] + H₂O", "what": "Exchange of hydroxide, oxide or water for H₃PO₄, to give Sn(IV) with 2 × phosphate, at a net charge of 0", "ligand": {"name": "phosphate", "as_a_neutral_molecule": "H₃PO₄", "SMILES_without_its_movable_protons,_and_with_its_donors_numbered": "[O-:1]P([O-:2])([O-:3])=[O:4]"}, "about": "An equilibrium in water at 25 °C and infinite dilution, of the sort that decides what wet etches, cleans and polishes dissolve and keep in solution. A complex here has one central atom, and is given in its lowest form found, with whatever number of bound waters that has. Ions and ligands are crossed to fill series, so many of these species would really precipitate, polymerise or react further, or form too slowly to be seen, and none of that is considered.", "series": ["Exchange of hydroxide, oxide or water for H₃PO₄, to give M(IV) with 2 × phosphate, at a net charge of 0", "Exchange of hydroxide, oxide or water for L, with a charge of 0, to give Sn(IV) with 2 × L, at a net charge of 0", "Exchange of hydroxide, oxide or water for H₃PO₄, to give Sn(IV) with n × phosphate, at a net charge of 0", "Exchange of hydroxide, oxide or water for H₃PO₄, to give Sn(IV) with 2 × phosphate, at a net charge of q"], "method": {"solvent": "There are two models of the water, both inside a continuum. The fuller one gives each solute 12 explicit outer waters, beyond any that are bound to its centre. The other has no outer waters. The continuum has no hydrogen bonds, and hydrates small or highly charged ions too weakly, so without outer waters a reaction that neutralises charge is often too favourable by many powers of ten.", "structures": "The learned potential OrbMol-v2, with a cheap continuum and corrections from DFT, searched the number of bound waters, the donors, the protons' places, the shape and the conformation. The lowest forms were then relaxed in B3LYP-D4 by PySCF, in C-PCM water with SMD's radii, with def2-SVP on H to F, def2-TZVP on heavier atoms (less the main groups' f functions), and diffuse functions on N, chalcogens and halogens. They were ranked by their free energy in ωB97M-V, the main method, less 8 kJ/mol for each bound water, which is our estimate of its gain from outer waters. The lowest was given outer waters, as were any close second and any likely form with one or two more bound waters, which may last only among outer ones. The lowest of those was then taken, by that method and the potential's vibrations, or by DFT's own where those were in doubt. It's used in every method. The model with no outer waters uses the form from which that cluster was begun, which needn't be its own lowest. Except under its clusters, a species is described below as it is with no outer waters.", "outer_waters": "The learned potential searched about 250 arrangements of the outer waters on that form, and B3LYP-D4 relaxed the whole of the likeliest cluster in which the solute keeps its protons and ligands. Its vibrations are from one-sided differences of DFT's forces, less the potential's estimate of their anharmonic error. A solute X has the chemical potential of X(H₂O)₁₂, less that of (H₂O)₁₂ at a twelfth of the liquid's concentration. One minimum so stands for the liquid's many arrangements. Bound waters may come off as it relaxes, which leaves more than 12 outer ones, and those further ones are subtracted at water's own chemical potential. The solute's conformation isn't searched again among the waters, so it may keep an inner hydrogen bond that they would really open. A free ligand, or an ion with only water's ligands, usually has the mean of two or three independent searches. Any CCSD(T) value with outer waters is ωB97M-V's, plus what CCSD(T) changes in the reaction without them, in which each proton is for this counted as H₃O⁺ less H₂O. There is none if a species has another form among the waters.", "free_energies": "All methods share the terms for nuclear motion: a rigid rotor with B3LYP-D4's unscaled harmonic vibrations, from differences of its forces, with Grimme's free-rotor entropy for modes under about 100 cm⁻¹. Small imaginary wavenumbers, which waters' nearly free turns often give, count as real. The terms include the spin's multiplicity and the symmetry number, which for a complex and its clusters is that of its donors on the nearest ideal polyhedron, halved if it's chiral and its ligand isn't. A linear complex has the whole molecule's, if that is larger. Other forms, conformers and orbital degeneracy aren't counted. Solutes are at 1 mol/L, and water is the pure liquid.", "energies": "Final energies are single points by PySCF, in the def2-TZVPD basis with density fitting, in SMD's continuum of water at 25 °C, with SMD18's radii for Br and I and at least 2 Å for each metal. Elements past Kr have def2's scalar-relativistic core potentials, and there is no other relativity, no spin–orbit coupling and no counterpoise correction. The second continuum is C-PCM, with 1.2 times the van der Waals radii (1.32 Å for H, and at least 2.4 Å for metals) and no surface tensions. The values in a vacuum are on the same structures. There most ions with two or more negative charges don't bind their last electrons, which only the basis holds in.", "water": "With outer waters, a water molecule's chemical potential is the step from (H₂O)₁₂ to (H₂O)₁₃, by the means of about 16 searches of each. Without them, it's that of one molecule in the continuum, at 55.34 mol/L.", "properties": "Charges, spins and Wiberg's bond orders are of ωB97M-V's orbitals in SMD, in intrinsic atomic orbitals that are built on the free atoms' Hartree–Fock orbitals. The frontier levels are that calculation's too, where the lowest empty one is often a diffuse state, and the dipole is about the centre of mass.", "tests": "Of 464 species that were searched again with twice the starts, 13 came out over 14 kJ/mol lower with outer waters, which is 2.5 powers of ten in a constant, and 13 as much higher. The largest fall was 25 kJ/mol. Of 925 searches of outer waters on ions that had several, 1 ended over 25 kJ/mol above their middle one, or the lower of two. Such a stray is left out, but wouldn't be noticed in a complex with a ligand, which nearly always has only one. In 189 reactions with no outer waters, ωB97M-V/def2-QZVPPD was 2.9 kJ/mol from the main method on average (4.2% of their free energies' mean size). In 189 reactions with no outer waters, ωB97M-V by Psi4 was 0.9 kJ/mol from the main method on average (1.3% of their free energies' mean size).", "runs": "The runs below include those on rival forms, whose warnings needn't apply to the forms that are used."}, "results": [{"model": "with 12 outer waters", "equation": "[Sn(H₂PO₄)(OH)₃(H₂O)₂] + H₃PO₄ ⇌ [Sn(H₂PO₄)₂(OH)₂(H₂O)₂] + H₂O", "known_error": "We found too few measured constants of this sort to check it. As a rough guide, this is the check of our binding constants. Against 553 binding constants that were measured, or follow from measured constants, ωB97M-V's values with 12 outer waters were 2.5 powers of ten off on average (50% of their mean size), with a mean error of +1.8.", "scatter": "Independent searches of one solute's outer waters scatter by about 6 kJ/mol, which here is a standard deviation of about 1.5 in the value.", "log₁₀ K of exchange": {"ωB97M-V": 1.7, "PBE0-D3(BJ)": 1.6, "r²SCAN-D4": 0.5}, "agreement": "The 3 methods agree in sign, and span 1.2, or 71% of ωB97M-V's value. They share the structures and the model of the water, whose errors aren't in that spread."}, {"model": "with no outer waters", "equation": "[Sn(H₂PO₄)(OH)₃(H₂O)₂] + H₃PO₄ ⇌ [Sn(H₂PO₄)₂(OH)₂(H₂O)₂] + H₂O", "known_error": "We found too few measured constants of this sort to check it. As a rough guide, this is the check of our binding constants. Against 553 binding constants that were measured, or follow from measured constants, ωB97M-V's values with no outer waters were 9.3 powers of ten off on average (185% of their mean size), with a mean error of +9.3.", "log₁₀ K of exchange": {"ωB97M-V": 8.4, "PBE0-D3(BJ)": 9.5, "r²SCAN-D4": 9.1, "LC-ωPBE-D3(BJ)": 9.6}, "agreement": "The 4 methods agree in sign, and span 1.2, or 14% of ωB97M-V's value. They share the structures and the model of the water, whose errors aren't in that spread.", "in_another_continuum": {"ωB97M-V in C-PCM": 9.6}}], "free_energy's_parts_kJ_per_mol": {"ωB97M-V energy in a vacuum": -180.3, "ωB97M-V SMD solvation": 108.1, "B3LYP-D4 nuclear motion, with spin and symmetry": 24.1, "total with no outer waters": -48.1, "ωB97M-V change to the model with outer waters": 38.2, "total with 12 outer waters": -9.9}, "species": [{"species": "[Sn(H₂PO₄)(OH)₃(H₂O)₂]", "spin": "singlet", "coordination_number": 6, "shape": "octahedral", "opposite_each_other": ["H₂O and OH", "H₂O and phosphoryl O of H₂PO₄", "OH and OH"], "bonds_to_the_centre": [{"donor": "phosphoryl O of H₂PO₄", "B3LYP-D4_lengths_Å": [2.089], "ωB97M-V_bond_orders": [0.45]}, {"donor": "OH", "B3LYP-D4_lengths_Å": [1.996, 2.032, 2.041], "ωB97M-V_bond_orders": [0.66, 0.58, 0.57]}, {"donor": "H₂O", "B3LYP-D4_lengths_Å": [2.229, 2.239], "ωB97M-V_bond_orders": [0.31, 0.3]}], "ωB97M-V_charges_e": {"Sn": 1.98, "H₂PO₄": -0.87, "H₂O, on average": 0.2, "OH, on average": -0.51}, "the_ligands'_movable_protons_are_on": {"phosphoryl O": 2}, "most_positive_proton": {"on": "O", "ωB97M-V_charge_e": 0.449, "B3LYP-D4_bond_length_Å": 0.974}, "ωB97M-V_levels_eV": {"highest filled": -10.887, "lowest empty": 0.116}, "ωB97M-V_dipole_D": 26.44, "ωB97M-V_SMD_solvation_energy_kJ_per_mol": -288.1, "B3LYP-D4_zero_point_energy_kJ_per_mol": 338.0, "symmetry_number": 1, "searched": {"relaxations by the learned potential": 660, "constitutions ranked by DFT": 57, "forms that DFT began to relax": 12}, "its_clusters_with_outer_waters": [{"hydrogen_bonds_given_to_the_outer_waters": 7, "hydrogen_bonds_taken_from_them": 7, "ωB97M-V_charge_on_them_e": 0.11, "B3LYP-D4_bonds_to_the_centre_Å": {"phosphoryl O of H₂PO₄": [2.105], "OH": [2.026, 2.061, 2.061], "H₂O": [2.136, 2.17]}, "ωB97M-V_chemical_potential_less_that_with_no_outer_waters_kJ_per_mol": -40.7}]}, {"species": "H₃PO₄", "spin": "singlet", "the_ligands'_movable_protons_are_on": {"phosphoryl O": 3}, "most_positive_proton": {"on": "O", "ωB97M-V_charge_e": 0.447, "B3LYP-D4_bond_length_Å": 0.974}, "ωB97M-V_most_negative_donor's_charge_e": -1.07, "ωB97M-V_levels_eV": {"highest filled": -11.411, "lowest empty": 0.732}, "ωB97M-V_dipole_D": 5.22, "ωB97M-V_SMD_solvation_energy_kJ_per_mol": -77.8, "B3LYP-D4_zero_point_energy_kJ_per_mol": 125.3, "symmetry_number": 1, "searched": {"relaxations by the learned potential": 176, "constitutions ranked by DFT": 1, "forms that DFT began to relax": 5}, "its_clusters_with_outer_waters": [{"hydrogen_bonds_given_to_the_outer_waters": 3, "hydrogen_bonds_taken_from_them": 3, "ωB97M-V_charge_on_them_e": 0.23, "ωB97M-V_chemical_potential_less_that_with_no_outer_waters_kJ_per_mol": -22.8}, {"hydrogen_bonds_given_to_the_outer_waters": 3, "hydrogen_bonds_taken_from_them": 5, "ωB97M-V_charge_on_them_e": 0.2, "ωB97M-V_chemical_potential_less_that_with_no_outer_waters_kJ_per_mol": -31.6}, {"hydrogen_bonds_given_to_the_outer_waters": 3, "hydrogen_bonds_taken_from_them": 4, "ωB97M-V_charge_on_them_e": 0.23, "ωB97M-V_chemical_potential_less_that_with_no_outer_waters_kJ_per_mol": -32.0}]}, {"species": "[Sn(H₂PO₄)₂(OH)₂(H₂O)₂]", "spin": "singlet", "coordination_number": 6, "shape": "octahedral", "opposite_each_other": ["H₂O and OH", "H₂O and phosphoryl O of H₂PO₄", "OH and phosphoryl O of H₂PO₄"], "bonds_to_the_centre": [{"donor": "phosphoryl O of H₂PO₄", "B3LYP-D4_lengths_Å": [2.069, 2.075], "ωB97M-V_bond_orders": [0.47, 0.46]}, {"donor": "OH", "B3LYP-D4_lengths_Å": [1.997, 2.034], "ωB97M-V_bond_orders": [0.66, 0.57]}, {"donor": "H₂O", "B3LYP-D4_lengths_Å": [2.169, 2.213], "ωB97M-V_bond_orders": [0.37, 0.32]}], "ωB97M-V_charges_e": {"Sn": 1.99, "H₂PO₄, on average": -0.67, "H₂O, on average": 0.17, "OH, on average": -0.5}, "the_ligands'_movable_protons_are_on": {"phosphoryl O": 4}, "most_positive_proton": {"on": "O", "ωB97M-V_charge_e": 0.452, "B3LYP-D4_bond_length_Å": 0.975}, "ωB97M-V_levels_eV": {"highest filled": -11.017, "lowest empty": 0.133}, "ωB97M-V_dipole_D": 20.61, "ωB97M-V_SMD_solvation_energy_kJ_per_mol": -227.1, "B3LYP-D4_zero_point_energy_kJ_per_mol": 404.6, "symmetry_number": 0.5, "searched": {"relaxations by the learned potential": 308, "constitutions ranked by DFT": 32, "forms that DFT began to relax": 7}, "other_forms": [{"form": "[Sn(H₂PO₄)(H₃PO₄)(OH)₃(H₂O)]", "spin": "singlet", "shape": "octahedral", "donors": {"phosphoryl O of H₂PO₄": 1, "phosphoryl O of H₃PO₄": 1, "OH": 3, "H₂O": 1}, "the_ligands'_movable_protons_are_on": {"phosphoryl O": 5}, "free_energy_above_it_with_no_outer_waters_kJ_per_mol": {"ωB97M-V": 7.0, "PBE0-D3(BJ)": 4.1, "r²SCAN-D4": 2.6, "LC-ωPBE-D3(BJ)": 5.3}}], "B3LYP-D4_harmonic_wavenumbers_cm⁻¹": "39 52 76 81 98 119 123 143 151 164 171 183 185 203 212 224 240 258 263 268 310 317 340 362 385 395 401 422 448 467 472 502 521 524 532 543 556 582 718 757 828 830 873 875 906 921 926 932 991 1013 1026 1032 1059 1137 1166 1265 1348 1575 1604 2712 2748 2792 3704 3740 3750 3751 3775 3778 3781", "B3LYP-D4_atoms_Å": "Sn 0.000 0.000 0.000; O 0.483 -1.406 -1.448; P 0.815 -2.910 -1.337; O -0.082 -3.517 -0.195; O 2.267 -3.215 -1.174; O 0.349 -3.614 -2.681; O 1.850 -0.292 0.880; P 3.287 -0.179 0.321; O 4.240 0.278 1.503; O 3.852 -1.616 0.073; O 3.364 0.734 -0.866; O 0.935 1.332 -1.434; O -1.784 0.254 -1.284; O -0.821 -1.459 1.155; O -0.552 1.647 0.984; H -0.465 -2.801 0.427; H -0.597 -3.522 -2.889; H 4.193 1.226 1.715; H 3.229 -2.252 -0.428; H 1.945 1.229 -1.329; H 0.724 2.272 -1.292; H -2.121 -0.555 -1.711; H -2.546 0.685 -0.856; H -1.779 -1.350 1.270; H -1.063 1.419 1.778", "forms_compared_with_outer_waters": {"about": "Each is from its own search, and as DFT left it. Their free energies are by ωB97M-V and the learned potential's vibrations, and are unsure by about 10 kJ/mol. ", "forms": [{"form": "[Sn(H₂PO₄)₂(OH)₂(H₂O)₂]", "spin": "singlet", "shape": "octahedral", "donors": {"phosphoryl O of H₂PO₄": 2, "H₂O": 2, "OH": 2}, "the_ligands'_movable_protons_are_on": {"phosphoryl O": 4}, "free_energy_kJ_per_mol": 0}, {"form": "[Sn(H₂PO₄)(H₃PO₄)(OH)₃(H₂O)]", "spin": "singlet", "shape": "octahedral", "donors": {"phosphoryl O of H₂PO₄": 1, "phosphoryl O of H₃PO₄": 1, "OH": 3, "H₂O": 1}, "the_ligands'_movable_protons_are_on": {"phosphoryl O": 5}, "free_energy_kJ_per_mol": 10}]}, "its_clusters_with_outer_waters": [{"hydrogen_bonds_given_to_the_outer_waters": 6, "hydrogen_bonds_taken_from_them": 6, "ωB97M-V_charge_on_them_e": 0.23, "B3LYP-D4_bonds_to_the_centre_Å": {"phosphoryl O of H₂PO₄": [2.069, 2.084], "OH": [2.023, 2.042], "H₂O": [2.146, 2.169]}, "ωB97M-V_chemical_potential_less_that_with_no_outer_waters_kJ_per_mol": -40.3}], "the_first_cluster's_B3LYP-D4_atoms_Å": "Sn 0.000 0.000 0.000; O 0.589 -1.687 -1.074; P 0.884 -3.122 -0.597; O -0.064 -3.436 0.617; O 2.322 -3.399 -0.301; O 0.459 -4.116 -1.763; O 1.669 -0.232 1.200; P 3.190 -0.176 0.947; O 3.880 0.410 2.223; O 3.766 -1.631 0.899; O 3.513 0.624 -0.296; O 1.212 1.013 -1.486; O -1.553 0.134 -1.475; O -1.046 -1.192 1.287; O -0.612 1.788 0.723; H -0.554 -2.599 0.971; H -0.478 -4.055 -2.023; H 3.504 1.350 2.526; H 3.199 -2.325 0.409; H 2.171 0.914 -1.198; H 1.024 1.995 -1.477; H -2.007 -0.758 -1.627; H -2.277 0.748 -1.144; H -2.023 -1.118 1.157; H -0.322 1.904 1.661; O -3.220 1.663 -0.117; H -3.680 2.471 -0.448; H -2.410 1.954 0.364; O 4.223 -1.284 4.416; H 4.165 -0.646 3.672; H 4.315 -0.735 5.210; O -3.741 -0.906 0.740; H -4.433 -1.038 1.405; H -3.756 0.051 0.505; O -0.297 -0.581 3.862; H 0.453 -1.203 4.025; H -0.617 -0.823 2.960; O -2.827 -2.145 -1.549; H -3.484 -2.254 -2.253; H -3.338 -1.889 -0.747; O 0.307 1.974 3.322; H 0.133 1.030 3.604; H -0.186 2.530 3.944; O 1.734 -2.424 4.182; H 1.597 -3.023 4.931; H 2.633 -2.036 4.323; O 2.918 2.638 2.853; H 1.969 2.440 3.053; H 2.923 3.058 1.954; O 3.153 3.417 0.245; H 2.282 3.596 -0.169; H 3.359 2.497 -0.022; O -4.575 3.838 -1.083; H -4.141 4.253 -1.845; H -4.672 4.557 -0.438; O 0.590 3.538 -0.900; H 0.034 4.146 -1.408; H 0.004 3.085 -0.235; O 5.627 -0.027 -1.941; H 5.861 0.795 -2.398; H 4.880 0.222 -1.350"}], "run_times": ["a search by a learned potential (OrbMol-v2, with a cheap continuum), with single points by B3LYP-D4 in C-PCM water in PySCF (20 atoms): 295 s on 16 vCPUs (AMD EPYC).", "relaxation of the likeliest forms by B3LYP-D4 in C-PCM water, in PySCF, 3 runs (17 to 20 atoms): 144 to 870 s each on 8 vCPUs (AMD EPYC, Intel Xeon).", "a search by a learned potential (OrbMol-v2, with a cheap continuum), with single points and forces by B3LYP-D4 in C-PCM water in PySCF, 3 runs (20 to 25 atoms): 319 to 1,084 s each on 16 vCPUs (AMD EPYC).", "a search by a learned potential (OrbMol-v2, with a cheap continuum), with single points by B3LYP-D4 in C-PCM water in PySCF, 2 runs (3 to 8 atoms): 18 to 64 s each on 8 vCPUs (AMD EPYC).", "relaxation of the likeliest forms by B3LYP-D4 in C-PCM water, in PySCF, 2 runs (3 to 8 atoms): 17 to 136 s each on 4 vCPUs (AMD EPYC).", "vibrations by B3LYP-D4 in C-PCM water, in PySCF, 2 runs (3 to 8 atoms): 5 to 113 s each on 4 vCPUs (AMD EPYC).", "def2-TZVPD single points in PySCF, in four functionals in SMD water, and in ωB97M-V also in C-PCM and a vacuum, 10 runs (3 to 20 atoms): 11 to 610 s each on 4 vCPUs (AMD EPYC, Intel Xeon).", "vibrations by B3LYP-D4 in C-PCM water, in PySCF, 3 runs (20 to 25 atoms): 487 to 1,468 s each on 16 vCPUs (AMD EPYC).", "a search of outer waters by a learned potential (OrbMol-v2, with a cheap continuum), 6 runs (44 to 61 atoms): 655 to 1,396 s each on 32 vCPUs (AMD EPYC).", "relaxation with outer waters by B3LYP-D4 in C-PCM water, in PySCF, 4 runs (44 to 56 atoms): 554 to 872 s each on 16 vCPUs (AMD EPYC, Intel Xeon).", "vibrations with outer waters by B3LYP-D4 in C-PCM water, in PySCF, 10 runs (44 to 61 atoms): 1,465 to 4,546 s each on 32 vCPUs (AMD EPYC, Intel Xeon).", "def2-TZVPD single points in PySCF, in three functionals in SMD water, 3 runs (56 to 61 atoms): 955 to 1,503 s each on 32 vCPUs (AMD EPYC, Intel Xeon).", "def2-TZVPD single points in PySCF, in three functionals in SMD water, 3 runs (44 atoms): 518 to 603 s each on 16 vCPUs (Intel Xeon).", "relaxation of the likeliest forms by B3LYP-D4 in C-PCM water, in PySCF (25 atoms): 957 s on 16 vCPUs (Intel Xeon).", "def2-TZVPD single points in PySCF, in four functionals in SMD water, and in ωB97M-V also in C-PCM and a vacuum, 2 runs (25 atoms): 727 to 1,438 s each on 8 vCPUs (AMD EPYC, Intel Xeon).", "relaxation with outer waters by B3LYP-D4 in C-PCM water, in PySCF, 2 runs (61 atoms): 994 to 1,080 s each on 32 vCPUs (AMD EPYC)."]}